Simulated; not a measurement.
{"formula": "ZrMn5Ga7", "space_group": "Imm2", "property": "Bader charges", "method": {"name": "r²SCAN, with Bader's analysis of the density", "program": "our DFT code", "known_error": "In our tests on over 100 crystals, our DFT code's and VASP's mean charges of an element differed by 0.01 e in the median, and by about 0.3 e at most, in perchlorates, where our DFT code's match a calculation with all the electrons."}, "notes": ["Sites are numbered by element in the order of the structure's list, and are given only where an element's atoms differ by 0.05 e or more.", "A Bader charge is not an oxidation state: in a salt it's usually smaller, and in an alloy it also counts how the atoms share the space.", "Our own script averages the atoms' charges, and gives any maximum of the density on a bond between two like atoms of a non-metal or metalloid to those atoms.", "Electrons between the atoms, as in an electride, count as an atom's unless the density has a maximum there.", "The remaining notes are on the crystal's structure and ground state.", "r²SCAN can give a metal moments that are too large, or that the real one lacks, and can choose the wrong order.", "r²SCAN's large moments on Mn made several metals' volumes over 5% too large in our tests."], "caution": "The crystal's structure or ground state is in some doubt; see the notes after the results.", "structure": {"cell": {"a": 5.234, "b": 8.641, "c": 8.635}, "sites": [["Zr", "2a", 0, 0, 0], ["Mn", "2b", 0, 0.5, 0.2644], ["Mn", "8e", 0.2439, 0.2513, 0.7583], ["Ga", "2a", 0, 0, 0.3442], ["Ga", "2a", 0, 0, 0.6666], ["Ga", "2b", 0, 0.5, 0.7468], ["Ga", "4d", 0, 0.3184, 0.4983], ["Ga", "4d", 0, 0.3373, 0.0201]], "relaxed_in": "r²SCAN", "starting_structure": "a calculated one from the Alexandria database"}, "values": {"mean_charges_e": {"Zr": 1.48, "Mn": 0.14, "Ga": -0.31}, "charges_of_unlike_sites_e": {"Mn1": 0.02, "Mn2": 0.17, "Ga1": -0.3, "Ga2": -0.26, "Ga3": -0.35, "Ga4": -0.37, "Ga5": -0.25}, "mean_basin_volumes_Å3": {"Zr": 15.6, "Mn": 12.8, "Ga": 16.5}}, "ground_state": {"method": "r²SCAN", "program": "our DFT code", "energy_above_hull_meV_per_atom": 87, "magnetic_order": "antiferromagnetic"}, "notes_on_the_results": {"notes": ["The remaining notes are on the crystal's structure and ground state.", "A non-collinear magnetic order, of which none was calculated, is likely to be lower.", "In its magnetic order, a distortion strains the crystal by up to 0.8% and shifts atoms by up to 0.05 Å, which is averaged out in the structure that is given."]}, "run_times": {"this_property": ["Our DFT code, r²SCAN single point with Bader charges (26 atoms, 288 k-points, spin-polarised): 8.5 min on 16 vCPUs (AMD EPYC)."]}}